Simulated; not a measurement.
{"formula": "BiMgNi2O6", "space_group": "R3", "property": "magnetic ground state among collinear orders", "method": {"name": "r²SCAN+U (U = 2.4 eV on Ni)", "program": "dft", "known_error": "On oxides and halides with a U in our tests, it told rightly whether a magnet has a net moment or is an antiferromagnet in 158 of 184, missed measured ordered moments by 0.3 μB on average, and gave an order to 10 of 11 that really have none. Its competing phases and elements may have used any of our builds. Put on one zero, their energies agreed within 0.13 meV per atom in nine of ten, but about one magnetic run in fifty ended in another state."}, "notes": ["The moments are spins alone, and a site's is that within a sphere whose radius is about 0.4 of its atom's shortest bond.", "A label such as Ni1 counts that element's sites, in the structure's order.", "The values with spin–orbit coupling rest on a further run, with no atom moved and the spins started along c. All the others leave it out.", "The polarisation is averaged over about 0.1 eV."], "caution": "Some of these results are doubtful; see the notes after them.", "values": {"magnetic_order": "ferromagnetic", "kind_of_order_is_decided_in_this_method": true, "net_moment_μB_per_formula_unit": 3.0, "magnetisation_T": 0.33, "site_moments_μB": {"Ni1": 1.47, "Ni2": 1.44}, "spin_polarisation_at_fermi_level_percent": 100, "whole_band_gap_of_the_insulating_spin_eV": 1.92, "with_spin_orbit": {"sizes_of_spin_moments_μB": {"Ni": 1.45}, "net_spin_moment_μB_per_formula_unit": 3.0}, "without_it_on_the_same_k_points": {"sizes_of_spin_moments_μB": {"Ni": 1.45}, "net_spin_moment_μB_per_formula_unit": 3.0}, "list_of_orders": [{"order": "parallel spins", "energy_meV_per_magnetic_atom": 0}, {"order": "spins opposed in 1/6 of the Ni1–Ni2 pairs at 3.77 Å and 1/6 at 3.79 Å", "energy_meV_per_magnetic_atom": 17.3}, {"order": "spins opposed in 1/4 of the Ni1–Ni2 pairs at 3.77 Å and 1/4 at 3.79 Å", "energy_meV_per_magnetic_atom": 29}, {"order": "spins opposed in 1/3 of the Ni1–Ni2 pairs at 3.77 Å and 1/3 at 3.79 Å", "energy_meV_per_magnetic_atom": 43}, {"order": "spins opposed in all of the Ni1–Ni2 pairs at 3.77 Å and none at 3.79 Å", "energy_meV_per_magnetic_atom": 92}]}, "structure": {"cell": {"a": 5.181, "c": 13.877}, "sites": [["Bi", "3a", 0, 0, 0], ["Mg", "3a", 0, 0, 0.4981], ["Ni", "3a", 0, 0, 0.2035], ["Ni", "3a", 0, 0, 0.7044], ["O", "9b", 0.0428, 0.6879, 0.7743], ["O", "9b", 0.0483, 0.3585, 0.2738]], "relaxed_in": "r²SCAN+U (U = 2.4 eV on Ni)", "starting_structure": "a calculated one from the Alexandria database"}, "ground_state": {"method": "r²SCAN+U", "program": "dft", "energy_above_hull_meV_per_atom": 31}, "notes_on_the_results": {"notes": ["By their coarse meshes of k-points, the list's energies can be several meV off.", "This is the lowest state found from 11 collinear starts. The list's distances and energies, per Ni, are from rougher runs with fewer k-points, on the structure relaxed from parallel spins. With the two compared states relaxed and with the full k-points, the best other state (spins opposed in 1/3 of the pairs at 3.77 Å and 1/3 at 3.79 Å) lies 6.6 meV per Ni higher. The gap depends on the magnetic order: on the k-points of the final runs in r²SCAN+U, an order with opposed spins at +6.6 meV per Ni has a gap of about 0.4 eV, where the given order has none. The list leaves out further states, from +62 up.", "The best other state, which lay at +43 meV per Ni in the rougher runs, has relaxed into a structure that differs from the ground state's by a strain of up to 2.5% and shifts of up to 0.07 Å. A start with parallel spins that is relaxed from there reaches no clearly lower form.", "The Ni ions lie on a symmetry axis and, by a rough count from the net moment, may have their d level partly filled, and no run started from a Jahn–Teller distortion that alternates from ion to ion. So r²SCAN+U could have missed a gap that needs such a distortion, or an order of the orbitals or charges.", "The electrons with a U may settle in several states, and this is the lowest that a search found in this cell.", "It is a half-metal, with its gap in the minority spin.", "The crystal comes out as a metal with its U, which suits insulators: a U favours moments, and an order of charges or orbitals that would open a gap can be missed."]}}